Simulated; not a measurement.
{"what": "The least recoil energy that knocks Si off a surface, as in sputtering and in the ion step of plasma atomic layer etching", "surface": "bare Si(100), with buckled dimers (p(2×2))", "kick": "It's given to the Si atom, 25° from the outward normal, towards one azimuth that was drawn at random from those with no atom straight ahead.", "series": "Other records change the material, its ending, the modifier, its coverage, the kicked atoms or the angle.", "method": "Born–Oppenheimer molecular dynamics in plane-wave PAW DFT, with r²SCAN in VASP, a cutoff of 400 eV and no dipole correction. It has a shifted 2×2 mesh, Gaussian smearing of 0.08 eV, whose free energy it follows, and the PAW files H and Si.", "search": "The kicked atoms are given one common velocity, and the rest start still, at 0 K. Velocity Verlet moves them on VASP's forces, with no thermostat and a time step that keeps each move under about 0.1 Å. As bonds stretch, the electrons are solved again from spin-polarised starts, and a lower state is taken. A trial near the threshold then goes back to about where that state became the lower. The energy that it still gains is added to the outward motion of the kicked atoms and their ligands. A trial ends once the leading atom has turned back, or has come clear, with whatever it carries, by 2.5 Å more than the covalent radii's sum and at least 4 Å, or by 0.8 Å less once it's over the whole slab and pulled by under 0.2 eV/Å. One that does neither in 1.6 ps or 700 steps, or that nears the slab's next image, counts as not leaving. One that is clear counts as leaving if it has energy to spare. That is its kinetic energy along the normal, less the binding that remains and the numerical drift of the total energy, of which a hot molecule, or one with atoms that weren't kicked, is charged only its rise's share. The binding comes from the slab and the fragment calculated apart, each neutral and as it stands. Kicks are tried until one that takes it off and one that doesn't lie within 6%. That assumes that a stronger kick never does less, which can fail where the atom runs into others or can take them with it. Where that seemed likely, a weaker kick was tried too.", "limits": "This is one site and one direction, and counts only the first flight. What leaves is taken to be neutral, and the electrons stay in their lowest state that was found. Their total spin is free to change, which a real flight may be too quick for, and would then cost more. There are no vibrations, which would spread the threshold, and no spin–orbit coupling, which would lower it for a heavy open-shell atom. It isn't the ion energy at which sputtering begins, since an ion passes on only part of its energy, and that has to be turned outwards.", "check_against_measurements": "Three thresholds in r²SCAN were checked against electron-beam damage. A threshold's largest part is the energy to free an atom, which was checked by 24 elements' cohesive energies, without zero-point or spin–orbit terms. In r²SCAN those are a mean of 0.36 eV (6%) off, and the differences between elements 0.51 eV (25%), of which 94% have the right sign. The three thresholds meet the marks that were set beforehand, but those differences miss theirs, of 20%, so a comparison between elemental solids is rough. Si's own cohesive energy is 4.67 eV, 0.2% over its sublimation enthalpy at 298 K (CODATA, 1989).", "slab": "H₁₆Si₅₆, over 118 Å². The slab was cut from the bulk crystal, with 7 atomic layers and an H-capped back. The lowest 2 layers and their H are held. The p(2×2) buckling stands in for the real face's closely related c(4×2). Its lattice is r²SCAN+rVV10's, from our DFT code. Its free atoms were relaxed in r²SCAN in VASP, to a largest force of 0.04 eV/Å.", "threshold_in_r²SCAN": {"eV": 9.31, "between_eV": [9.057, 9.555], "found": "as the middle of those two kicks, to within 2.7%", "the_Si_leaves_just_above_it_as": "Si", "ratio_to_the_frozen_removal_energy": 1.47, "note": "After a kick of 9.057 eV, Si turns back, with any bonds to the slab stretched far or broken. It then still has 1.4 eV of sideways motion, and wasn't followed further, so it might bounce off, and a kick under this threshold remove it in the end."}, "the_kicked_atoms": {"about": "In r²SCAN, before the kick. Bonds are judged by distance, up to 1.25 times the covalent radii's sum, but none is counted between a compound's cations, and only one for an H on a non-metal.", "kicked_mass_Da": 28.1, "depth_of_the_Si_under_the_highest_atom_Å": 0.0, "bonds_to_the_rest_Å": {"Si–Si": [2.34, 2.38, 2.38]}, "the_slab's_gap_on_these_k_points_eV": 0.47}, "frozen_removal_energy": {"about": "The energy to take the kicked atoms far away with every atom frozen, theirs and the slab's, as single points on the r²SCAN structure. The slab and the free atoms are each neutral, and each the lowest that a few starting spins led to. The other methods start from r²SCAN's electronic states, and only rVV10 has long-range dispersion. Nothing relaxes, so it's more than a desorption energy.", "eV": {"r²SCAN": 6.34, "r²SCAN+rVV10": 6.47, "PBEsol": 6.44, "RPBE": 5.76, "HSE06": 6.47}, "the_methods": "agree that it costs energy", "spread_eV": 0.71, "spread_%_of_r²SCAN's": 11.2, "moments_in_r²SCAN_μB": {"free Si": 2, "the slab that is left": 1.01}, "note": "A level of the slab's is partly filled, by the smearing or at only some k-points, so its moment isn't an isolated vacancy's."}, "trials_in_r²SCAN": [{"kick_eV": 9.057, "outcome": "the Si turned back, while still moving fast sideways", "after_fs": 176, "steps_calculated": 88, "highest_rise_Å": 3.8, "gained_by_changes_of_spin_state_eV": 0.04, "drift_of_the_total_energy_%_of_the_kick": -0.1}, {"kick_eV": 9.555, "outcome": "Si leaves", "after_fs": 126, "steps_calculated": 72, "highest_rise_Å": 4.37, "kinetic_energy_along_the_normal_eV": 0.34, "binding_that_remains_eV": 0.12, "spare_eV": 0.23, "gained_by_changes_of_spin_state_eV": 0.01, "drift_of_the_total_energy_%_of_the_kick": -0.1}, {"kick_eV": 10.12, "outcome": "Si leaves", "after_fs": 104, "steps_calculated": 66, "highest_rise_Å": 4.43, "kinetic_energy_along_the_normal_eV": 0.98, "binding_that_remains_eV": 0.12, "spare_eV": 0.95, "gained_by_changes_of_spin_state_eV": 0.02, "drift_of_the_total_energy_%_of_the_kick": -0.9}], "the_slowest_flight_that_left": {"about": "In r²SCAN, after the kick of 9.555 eV. The rise, the kinetic energy and the pull are along the normal, for the centre of mass of the kicked atoms with any ligands that hung on them, less any that have broken away. Their moment is that within the PAW spheres, which hold only part of it.", "columns": ["fs", "rise_Å", "kinetic_energy_eV", "the_cell's_potential_energy_eV", "pull_back_eV_per_Å", "moment_μB"], "rows": [[7.89, 0.57, 7.08, 0.9, 2.39, 0.0], [15.16, 1.05, 5.68, 2.34, 3.24, 0.0], [23.26, 1.52, 4.19, 3.71, 2.96, 0.14], [34.0, 2.04, 2.85, 4.82, 2.11, 0.31], [46.1, 2.53, 2.0, 5.39, 1.43, 0.37], [61.23, 3.04, 1.33, 5.76, 1.26, 0.43], [79.77, 3.53, 0.77, 6.34, 0.94, 0.48], [104.48, 4.02, 0.44, 6.89, 0.43, 0.54]], "hardest_pull_eV_per_Å": 3.3, "at_a_rise_of_Å": 1.21, "as_Si_comes_clear": {"angle_from_the_normal_deg": 66, "kinetic_energy_of_its_sideways_motion_eV": 1.7, "kinetic_energy_of_the_slab_eV": 0.51, "largest_move_of_an_atom_of_the_slab_Å": 1.17}}, "least_energy_of_a_particle_that_could_give_the_kick": {"about": "By the kinematics of one elastic head-on collision, from the r²SCAN threshold. They hold only for one direct hit from behind the atom, as by an electron that has crossed a thin foil, and aren't thresholds for a plasma's ions.", "an_ion_eV": {"He": 21.3, "Ne": 9.56, "Ar": 9.6, "Kr": 12.4, "Xe": 16.0}, "an_electron_keV": 108.0}, "tests_of_the_method": {"The frozen removal energy in r²SCAN on a Γ-centred 3×3 mesh": {"eV": 6.34, "difference_eV": 0.01, "difference_%": 0.1}}, "structure": {"about": "In Å, with atoms counted from 0.", "cell": [[10.872, 0.0, 0.0], [0.0, 10.872, 0.0], [0.0, 0.0, 23.2]], "symbols": ["Si", "Si", "Si", "Si", "Si", "Si", "Si", "Si", "Si", "Si", "Si", "Si", "Si", "Si", "Si", "Si", "Si", "Si", "Si", "Si", "Si", "Si", "Si", "Si", "Si", "Si", "Si", "Si", "Si", "Si", "Si", "Si", "Si", "Si", "Si", "Si", "Si", "Si", "Si", "Si", "Si", "Si", "Si", "Si", "Si", "Si", "Si", "Si", "Si", "Si", "Si", "Si", "Si", "Si", "Si", "Si", "H", "H", "H", "H", "H", "H", "H", "H", "H", "H", "H", "H", "H", "H", "H", "H"], "positions": [[5.436, 5.436, 2.928], [8.154, 8.154, 2.928], [5.436, 0.0, 2.928], [8.154, 2.718, 2.928], [0.0, 5.436, 2.928], [2.718, 8.154, 2.928], [0.0, 0.0, 2.928], [2.718, 2.718, 2.928], [9.513, 6.795, 4.287], [1.359, 9.513, 4.287], [9.513, 1.359, 4.287], [1.359, 4.077, 4.287], [4.077, 6.795, 4.287], [6.795, 9.513, 4.287], [4.077, 1.359, 4.287], [6.795, 4.077, 4.287], [8.162, 5.427, 5.645], [0.048, 8.106, 5.642], [8.144, 0.009, 5.646], [10.823, 2.766, 5.642], [2.709, 5.445, 5.645], [5.388, 8.202, 5.642], [2.727, 10.862, 5.646], [5.483, 2.67, 5.642], [1.383, 6.774, 7.101], [4.056, 9.536, 7.103], [1.335, 1.384, 6.9], [4.102, 4.053, 6.9], [6.77, 6.819, 6.9], [9.537, 9.488, 6.9], [6.815, 1.336, 7.103], [9.489, 4.098, 7.101], [0.0, 5.436, 8.506], [2.72, 8.154, 8.51], [0.0, 0.0, 8.226], [2.718, 2.719, 8.227], [5.436, 5.436, 8.227], [8.154, 8.152, 8.226], [5.436, 10.871, 8.514], [8.152, 2.718, 8.51], [4.231, 6.797, 9.763], [6.796, 9.36, 9.764], [4.075, 1.512, 9.764], [6.641, 4.074, 9.763], [9.515, 6.944, 9.76], [1.211, 9.514, 9.761], [9.661, 1.358, 9.761], [1.357, 3.928, 9.76], [3.414, 4.74, 10.497], [5.886, 7.705, 11.221], [2.011, 0.707, 10.493], [4.985, 3.167, 11.221], [7.458, 6.131, 10.497], [10.433, 8.594, 11.217], [8.86, 10.165, 10.493], [0.438, 2.278, 11.218], [4.622, 4.638, 2.007], [6.25, 6.233, 2.007], [7.356, 7.339, 2.007], [8.951, 8.968, 2.007], [4.644, 10.056, 2.0], [6.227, 0.815, 2.0], [7.338, 1.927, 2.0], [8.969, 3.509, 2.0], [0.791, 6.251, 2.0], [10.08, 4.62, 2.0], [3.533, 8.945, 2.0], [1.903, 7.362, 2.0], [0.814, 0.798, 2.007], [10.057, 10.074, 2.007], [1.92, 1.904, 2.007], [3.515, 3.532, 2.007]], "held_atoms": [0, 1, 2, 3, 4, 5, 6, 7, 8, 9, 10, 11, 12, 13, 14, 15, 56, 57, 58, 59, 60, 61, 62, 63, 64, 65, 66, 67, 68, 69, 70, 71], "kicked_atoms": [49], "direction_of_the_kick": [0.416, 0.077, 0.906], "moves_of_over_0.2_Å_by_the_end_of_the_trial_at_9.555_eV": {"Si 39": [-0.07, 0.2, 0.19], "Si 41": [-0.12, -0.19, 0.13], "Si 43": [0.24, 0.5, 0.41], "Si 44": [-0.25, -0.2, 0.25], "Si 49": [4.17, -0.26, 4.37], "Si 51": [0.08, 0.1, -0.16], "Si 52": [0.22, 0.15, 1.14], "Si 53": [-0.06, 0.02, -0.21]}}, "run_times": ["r²SCAN relaxation in VASP (72 atoms): 147 s on 32 vCPUs (Intel Xeon).", "single point in VASP (r²SCAN), 6 runs (71 to 72 atoms): 70 to 1,009 s each on 32 vCPUs (AMD EPYC, Intel Xeon).", "single points of a free atom or molecule in VASP, in several spin states (r²SCAN) (1 atoms): 33 s on 16 vCPUs (AMD EPYC).", "a leg of a r²SCAN trajectory in VASP, 8 runs (72 atoms): 932 to 4,565 s each on 32 vCPUs (AMD EPYC, Intel Xeon).", "single points in VASP (r²SCAN, r²SCAN+rVV10, PBEsol, RPBE), 2 runs (71 to 72 atoms): 147 to 327 s each on 32 vCPUs (AMD EPYC, Intel Xeon).", "single points of a free atom or molecule in VASP, in several spin states (r²SCAN, r²SCAN+rVV10, PBEsol, RPBE) (1 atoms): 51 s on 16 vCPUs (AMD EPYC).", "r²SCAN single point in VASP, with Bader's charges by critic2 (72 atoms): 108 s on 32 vCPUs (AMD EPYC).", "single points in VASP (r²SCAN, HSE06), 2 runs (71 to 72 atoms): 646 to 930 s each on 32 vCPUs (AMD EPYC).", "single points of a free atom or molecule in VASP, in several spin states (r²SCAN, HSE06) (1 atoms): 46 s on 16 vCPUs (AMD EPYC)."]}